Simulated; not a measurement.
{"formula": "Ti5V5Si6", "space_group": "Amm2", "property": "plasma frequency and Fermi velocity", "method": {"name": "r²SCAN", "program": "The DFT code and BoltzTraP2 26.3.1", "known_error": "In our tests on 28 metals, its plasma frequencies missed the measured ones by 13% in the median and were mostly too high, most of all in the magnets Fe and FeSn, at 1.7 and 2.6 times the measured."}, "notes": ["BoltzTraP2 interpolated the bands from 1470 irreducible k-points. The sums over the Fermi surface are at 300 K, without spin–orbit coupling. The plasma frequency is Drude's, unscreened. All electrons are taken to have one mean free path λ, which isn't calculated. Correlations that make electrons heavier are left out.", "These are the figures of the magnetic order that is given, and can change much with that order.", "The remaining notes are on the crystal's structure and ground state.", "r²SCAN can give a metal moments that are too large, or that the real one lacks, and can choose the wrong order."], "caution": "The crystal's structure or ground state is in some doubt; see the notes after the results.", "values": {"plasma_frequency_eV": 1.41, "rms_fermi_velocity_1e5_m_per_s": 1.41, "resistivity_times_mean_free_path_1e-16_ohm_m2": 38.8, "lowest_plasma_frequency_eV": 1.06, "highest_plasma_frequency_eV": 1.62, "resistivity_times_mean_free_path_along_best_axis_1e-16_ohm_m2": 30.9, "resistivity_times_mean_free_path_along_worst_axis_1e-16_ohm_m2": 58.6}, "structure": {"cell": {"a": 4.896, "b": 12.458, "c": 7.369}, "sites": [["Ti", "2a", 0, 0, 0], ["Ti", "4d", 0, 0.1192, 0.3739], ["Ti", "4e", 0.5, 0.1205, 0.135], ["V", "2b", 0.5, 0, 0.5157], ["V", "8f", 0.2499, 0.1677, 0.7561], ["Si", "2a", 0, 0, 0.6526], ["Si", "2b", 0.5, 0, 0.8555], ["Si", "4d", 0, 0.2004, 0.0545], ["Si", "4e", 0.5, 0.1977, 0.4564]], "relaxed_in": "r²SCAN", "starting_structure": "a calculated one from the Alexandria database"}, "ground_state": {"method": "r²SCAN", "program": "dft", "energy_above_hull_meV_per_atom": 12, "magnetic_order": "antiferromagnetic", "kind_of_order_is_decided_in_this_method": false}, "notes_on_the_results": {"notes": ["The plasma frequency is 1.62 eV along a, 1.48 along b and 1.06 along c, with a root mean square of 1.41. On their own k-mesh, these sums have 0.54 states per eV and atom at the Fermi level.", "The resistivity times λ is 30.9 × 10⁻¹⁶ Ω m² along a, 35.9 along b and 58.6 along c, with a harmonic mean of 38.8.", "The remaining notes are on the crystal's structure and ground state.", "The magnetic order is undecided, since the lowest states are too close to rank with confidence."]}, "run_times": {"this_property": ["r²SCAN single point with band energies, 14 runs (32 atoms, 210 k-points, spin-polarised): from 77 s (bands at 40 k-points) to 5.7 min (bands at 320 k-points) on 16 vCPUs (AMD EPYC), summing to 60 min.", "BoltzTraP2, band interpolation and Boltzmann transport, 5 runs (32 atoms): from 6 s (38 bands, 40 irreducible k-points) to 29 s (42 bands, 1,470 irreducible k-points) on 4 vCPUs (AMD EPYC), summing to 58 s.", "Together these used 16 vCPU-hours."]}}